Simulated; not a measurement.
{"formula": "YSc5Ni6", "space_group": "Cmmm", "property": "electric field gradients and quadrupole couplings", "method": {"name": "r²SCAN", "program": "dft", "known_error": "In our tests on 74 crystals, 83 quadrupole couplings of various elements lay typically 10% from the measured ones, and within 25% four times in five, though small ones can be far off."}, "caution": "Some of these results are doubtful; see the notes after them.", "structure": {"cell": {"a": 4.49, "b": 13.52, "c": 6.391}, "sites": [["Y", "2a", 0, 0, 0], ["Sc", "2d", 0, 0, 0.5], ["Sc", "4i", 0, 0.3304, 0], ["Sc", "4j", 0, 0.3336, 0.5], ["Ni", "4l", 0, 0.5, 0.2679], ["Ni", "8n", 0, 0.1724, 0.2563]], "relaxed_in": "r²SCAN", "starting_structure": "a calculated one from the Alexandria database"}, "values": {"sites": null}, "ground_state": {"method": "r²SCAN", "program": "dft", "energy_above_hull_meV_per_atom": 25, "magnetic_order": "none"}, "notes_on_the_results": {"notes": ["The gradients are for atoms at rest. Vzz is the tensor's principal value of largest size, in 10²¹ V/m², and η its asymmetry. C_Q is the size of eQVzz/h, for ⁴⁵Sc, which has spin 7/2 and Q = −220 mb (Stone, IAEA, INDC(NDS)-0833, 2021). A site's number counts its element's sites in the structure's order. None is given as a value, since a gradient at Sc didn't settle.", "At Sc1, Vzz = +1.40 along c and η = 0.61, so ⁴⁵Sc has C_Q = 7.47 MHz and its highest NQR line at 1.54 MHz. A coarser mesh of k-points changes it by 8%.", "At Sc2, Vzz = −0.87 along c and η = 0.21, so ⁴⁵Sc has C_Q = 4.64 MHz and its highest NQR line at 0.990 MHz. A coarser mesh of k-points changes it by 9%.", "The gradient at Sc3 didn't settle, since its Vzz of about −0.19 changes by 0.08 on a coarser mesh of k-points.", "Vzz at other sites: Y +0.13, Ni1 +1.51, Ni2 +0.90. Vzz at Y is unsure, since it changes much with the k-points.", "At another element's site that isn't called unsure, a coarser mesh of k-points may change the gradient by up to a quarter, or by 0.04 × 10²¹ V/m² where it is small."]}, "run_times": {"this_property": ["r²SCAN single point with electric field gradients, 2 runs (12 atoms): 13 s (480 k-points) and 18 s (960 k-points) on 16 vCPUs (AMD EPYC)."]}}